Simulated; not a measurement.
{"formula": "CuGaGeTe4", "space_group": "I-4", "property": "phonon spectrum", "method": {"name": "harmonic phonons by finite displacements in r²SCAN+rVV10", "program": "The DFT code for the forces and phonopy 4.13 for the interpolation, with our own scripts for the force constants and sums", "known_error": "In our tests of r²SCAN on insulators without moments, the highest optical frequency at Γ, without any longitudinal shift, was typically 1.3% from the measured one (91 crystals) and the entropy at 298 K 1.2% (62), with nine in ten within about 6 and 4%, but one soft polar mode was 30% too low."}, "notes": ["The force constants are from frozen waves at 4 distinct wavevectors, on a superlattice that is at least 11 Å across.", "The LO–TO splitting is from Born charges and ε∞ found by perturbation theory with r²SCAN.", "The optical frequencies at Γ are without the shift of the longitudinal modes.", "The sums over the modes are given whether or not the crystal survives to each temperature, and leave out anharmonicity and thermal expansion.", "An instability between the calculated wavevectors could be missed, as could a weak one to a uniform strain.", "The Debye temperature is that of a Debye spectrum with the same mean frequency, and can lie far from the usual one, which rests on the sound waves.", "The dispersion's lines are in the reciprocal axes of the conventional cell, and run from Γ up to the wave that doubles the primitive cell. A point with * is interpolated, which is least sure for the lowest branches, and can make a real mode imaginary. At ζ = 0 the longitudinal modes have their shift for that direction.", "Wavevectors q are in the reciprocal axes of the conventional cell.", "The values leave out spin–orbit coupling.", "The remaining notes are on the crystal's structure and ground state.", "r²SCAN+rVV10 puts Cu's and Ag's filled d levels too high, so such a compound's gap is typically 0.6 to 1.1 eV too narrow, and can close.", "With spin–orbit coupling a gap in r²SCAN+rVV10 is usually too narrow, so it needn't be nearer the real one than the gap without."], "structure": {"cell": {"a": 5.891, "c": 11.668}, "sites": [["Cu", "2a", 0, 0, 0], ["Ga", "2c", 0, 0.5, 0.25], ["Ge", "2b", 0, 0, 0.5], ["Te", "8g", 0.2271, 0.2667, 0.868]], "relaxed_in": "r²SCAN+rVV10", "starting_structure": "a calculated one, made by putting other elements into a structure from the Materials Project or the Crystallography Open Database and relaxing it with the learned potential PET-OMat"}, "values": {"has_imaginary_modes": false, "highest_frequency_cm-1": 232, "optical_frequencies_at_gamma_cm-1": [59, 59, 78, 78, 80, 101, 107, 133, 145, 154, 154, 162, 184, 204, 204, 219, 219, 229], "highest_longitudinal_frequency_at_gamma_cm-1": 232, "frequencies_at_zone_boundary_cm-1": {"q = (1/2, 1/2, 0)": [38, 42, 44, 50, 53, 56, 74, 79, 100, 124, 137, 141, 152, 155, 162, 187, 207, 213, 218, 225, 230], "q = (1/2, 0, 1/2)": [44, 52, 57, 64, 69, 70, 76, 83, 92, 109, 121, 134, 157, 159, 159, 182, 205, 212, 218, 222, 230], "q = (0, 0, 1)": [46, 46, 50, 50, 62, 66, 66, 73, 79, 112, 135, 145, 154, 154, 162, 193, 202, 202, 232, 232, 232]}, "dispersion_cm-1": {"(ζ, 0, 0)": {"ζ = 0": [0, 0, 0, 59, 60, 78, 79, 80, 101, 107, 133, 145, 154, 155, 162, 184, 204, 207, 219, 225, 229], "ζ = 1/4*": [28, 34, 40, 62, 66, 69, 76, 84, 97, 107, 129, 140, 156, 157, 161, 183, 205, 210, 220, 224, 226], "ζ = 1/2*": [48, 51, 53, 60, 70, 75, 78, 81, 89, 109, 123, 132, 157, 159, 159, 182, 205, 212, 219, 222, 229], "ζ = 3/4*": [50, 51, 55, 56, 65, 70, 71, 76, 81, 112, 130, 136, 155, 157, 161, 187, 203, 207, 226, 228, 232], "ζ = 1": [46, 46, 50, 50, 62, 66, 66, 73, 79, 112, 135, 145, 154, 154, 162, 193, 202, 202, 232, 232, 232]}, "(ζ, ζ, 0)": {"ζ = 0": [0, 0, 0, 59, 60, 78, 79, 80, 101, 107, 133, 145, 154, 155, 162, 184, 204, 207, 219, 225, 229], "ζ = 1/8*": [15, 21, 34, 61, 64, 70, 76, 84, 98, 108, 132, 142, 155, 156, 161, 184, 205, 208, 220, 225, 226], "ζ = 1/4*": [28, 42, 54, 57, 62, 64, 76, 80, 94, 112, 133, 138, 155, 159, 160, 183, 206, 210, 222, 223, 225], "ζ = 3/8*": [37, 46, 52, 54, 56, 59, 66, 83, 97, 119, 136, 140, 154, 156, 161, 185, 207, 212, 220, 224, 228], "ζ = 1/2": [38, 42, 44, 50, 53, 56, 74, 79, 100, 124, 137, 141, 152, 155, 162, 187, 207, 213, 218, 225, 230]}, "(0, 0, ζ)": {"ζ = 0": [0, 0, 0, 59, 59, 78, 78, 82, 101, 107, 133, 145, 154, 154, 163, 193, 204, 204, 219, 219, 232], "ζ = 1/4*": [14, 14, 23, 59, 59, 77, 77, 79, 96, 112, 135, 143, 154, 154, 163, 193, 203, 203, 221, 221, 232], "ζ = 1/2*": [27, 27, 45, 57, 57, 73, 73, 73, 89, 116, 137, 141, 154, 154, 163, 193, 202, 202, 226, 226, 232], "ζ = 3/4*": [39, 39, 54, 54, 61, 68, 68, 68, 83, 114, 135, 144, 154, 154, 163, 193, 202, 202, 231, 231, 232], "ζ = 1": [46, 46, 50, 50, 62, 66, 66, 73, 79, 112, 135, 145, 154, 154, 162, 193, 202, 202, 232, 232, 232]}}, "density_of_states": {"bin_width_cm-1": 20, "percent_of_modes": [0, 3, 16, 17, 6, 5, 10, 11, 4, 5, 10, 13]}, "mean_frequency_cm-1": 128, "mean_frequency_by_element_cm-1": {"Cu": 126, "Ga": 161, "Ge": 178, "Te": 108}, "debye_temperature_of_the_mean_frequency_K": 246, "widest_gap_cm-1": 19, "branch_groups": [{"branches": 12, "range_cm-1": [0, 145], "kinetic_energy_percent": {"Te": 76}}, {"branches": 3, "range_cm-1": [152, 163], "kinetic_energy_percent": {"Cu": 63, "Te": 35}}, {"branches": 1, "range_cm-1": [182, 193], "kinetic_energy_percent": {"Ga": 59, "Te": 39}}, {"branches": 5, "range_cm-1": [202, 232], "kinetic_energy_percent": {"Ge": 43, "Ga": 29, "Te": 28}}], "zero_point_energy_meV_per_atom": 23.9, "vibrational_free_energy_meV_per_atom": {"50 K": 23, "100 K": 16, "200 K": -10, "298 K": -47, "600 K": -206, "1000 K": -476}, "vibrational_entropy_J_per_K_mol_atoms": {"50 K": 7.0, "100 K": 17.2, "200 K": 31.8, "298 K": 41.2, "600 K": 58.3, "1000 K": 70.9}, "isochoric_heat_capacity_J_per_K_mol_atoms": {"50 K": 10.9, "100 K": 18.5, "200 K": 22.9, "298 K": 24.0, "600 K": 24.7, "1000 K": 24.9}, "isochoric_specific_heat_at_298_K_J_per_g_K": 0.234, "mean_on_site_force_constant_N_per_m": {"Cu": 67, "Ga": 124, "Ge": 158, "Te": 112}, "rms_displacement_along_one_axis_at_298_K_Å": {"Cu": 0.127, "Ga": 0.116, "Ge": 0.105, "Te": 0.11}, "rms_displacement_along_one_axis_at_0_K_Å": {"Cu": 0.051, "Ga": 0.046, "Ge": 0.043, "Te": 0.04}, "rms_displacement_by_axis_at_298_K_Å": {"Cu": {"c": 0.129, "perpendicular to c": 0.125}, "Ga": {"c": 0.11, "perpendicular to c": 0.119}, "Ge": {"c": 0.105, "perpendicular to c": 0.106}, "Te": {"c": 0.109, "perpendicular to c": 0.11}}}, "ground_state": {"method": "r²SCAN+rVV10", "program": "dft", "energy_above_hull_meV_per_atom": 0, "magnetic_order": "none"}, "notes_on_the_results": {"notes": ["The zone's boundary is listed only where a wave doubles the cell. The softest mode there has 69% of its kinetic energy on Te and 15% on Ga."]}, "run_times": {"this_property": ["r²SCAN+rVV10 single point (7 atoms, 256 k-points): 23 s on 4 vCPUs (AMD EPYC).", "r²SCAN+rVV10 single point, 50 runs: from 12 s (7 atoms, 256 k-points) to 32 s (14 atoms, 128 k-points) on 16 vCPUs, summing to 19 min.", "r²SCAN DFPT permittivity and Born charges with their ground state (7 atoms, 200 k-points, 600-point k-mesh for the density and further k-points of its own for the field's response): 9.3 min on 4 vCPUs (Intel Xeon 6975P-C).", "phonopy, phonon spectrum and thermal properties from given force constants (7 atoms): 2 s on 4 vCPUs (AMD EPYC).", "phonopy, phonon density of states from given force constants (7 atoms): 2 s on 4 vCPUs (AMD EPYC).", "phonopy, phonon dispersion from given force constants (7 atoms): 2 s on 4 vCPUs (AMD EPYC).", "Together these used 5.7 vCPU-hours."]}}